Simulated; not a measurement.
{"formula": "TaC", "space_group": "Fm-3m", "property": "relaxed structure and ground state", "method": {"name": "OFR2", "program": "VASP 6.6.1", "in_general": "The crystal is relaxed with density functional theory in VASP, a plane-wave PAW code, using OFR2, a meta-GGA functional that takes the density's Laplacian in place of the orbitals' kinetic energy, with spin. DFT starts from a learned potential's guess (PET-MAD or PET-OMat) where that lies near the starting structure, and from the starting structure too where the guess goes far. A few collinear magnetic orders are tried wherever a moment survives, and the relaxation keeps the starting symmetry unless such an order lowers it. All this is at 0 K, for perfectly ordered crystals, without zero-point energy, spin–orbit coupling, a Hubbard U or long-range dispersion forces. VASP gives the energies, forces and stresses, and our own optimiser moves the atoms and the cell, with the stress corrected for the finite cutoff. In our tests 14 of 17 magnets with up to four atoms gave a result, for 4 to 38 core-hours each, and most larger ones hadn't after three hours on 16 CPUs. Its stress missed its energy's slope by enough to move the volumes of elemental H, Mn and Fe by 4 to 5%, and its forces on Zr were noisy by up to 0.08 eV/Å. Two elements that it doesn't take here converged in it to energies that seem too low by over 0.1 eV per atom, and a compound could do the same.", "caveats": ["In our tests this functional took one or more elements, which it isn't run on, to energies that seem too low by over 0.1 eV per atom. A compound could do the same."]}, "structure": {"cell": {"a": 4.457}, "sites": [["Ta", "4a", 0, 0, 0], ["C", "4b", 0.5, 0.5, 0.5]], "relaxed_in": "OFR2", "starting_structure": "a measured one from the Crystallography Open Database", "before_relaxation": {"space_group": "Fm-3m", "cell": {"a": 4.454}, "sites": [["Ta", "4a", 0, 0, 0], ["C", "4b", 0.5, 0.5, 0.5]]}}, "values": {"volume_Å3_per_atom": 11.07, "density_g_per_cm3": 14.47, "formation_energy_eV_per_atom": -0.68, "band_gap_eV": 0.0, "magnetic_order": "none"}, "measured": ["Measured at an unlisted temperature: a = 4.454 Å (Wyckoff, Crystal Structures, volume 1, 1963; COD 9008731). The relaxed volume is 0.2% larger."], "notes_on_the_results": {"notes": ["Relaxed TaC: space group Fm-3m, 2 atoms in the primitive cell, 11.07 Å³ per atom, 14.47 g/cm³", "Neighbours: Ta has 6 C at 2.23 Å and 12 Ta at 3.15 Å [TaC₆ octahedron]. C has 6 Ta at 2.23 Å.", "Formation energy: −0.680 eV per atom, from bcc Ta (space group Im-3m) and graphite (space group P6_3/mmc).", "Magnetism: no moments. No lower state came from starting with parallel spins.", "Band gap (OFR2): none, so it is a metal. The density of states at the Fermi level, averaged over about 0.1 eV, is 0.32 per eV per atom."]}, "run_times": {"this_calculation": ["VASP, OFR2 single point, 3 runs (2 atoms, light settings): from 27 s (12×12×12 k-mesh) to 30 s (12×12×12 k-mesh, spin-polarised) on 4 vCPUs, summing to 87 s.", "The learned potential PET-OMat, finite-difference Hessian to precondition DFT's relaxation, 2 runs (2 atoms): 7 to 10 s each on 4 vCPUs (Intel Xeon).", "VASP, OFR2 relaxation, 2 runs (2 atoms, 3 steps): 63 s (13×13×13 k-mesh) and 74 s (17×17×17 k-mesh) on 4 vCPUs (Intel Xeon).", "VASP, OFR2 single point with band energies (2 atoms, 2,000 k-points, bands at 177 k-points): 70 s on 4 vCPUs (AMD EPYC).", "Together these used 21 vCPU-minutes."]}}